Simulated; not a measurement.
{"formula": "Pb2CdO2I2", "space_group": "C2/m", "property": "relaxed structure and formation energy", "method": {"name": "r²SCAN+rVV10", "program": "dft", "known_error": "On layered crystals in our tests, it missed measured formation enthalpies by 0.08 eV per atom and volumes by 1.9% on average. Its competing phases and elements may have used any of our builds. Put on one zero, their energies agreed within 0.13 meV per atom in nine of ten, but about one magnetic run in fifty ended in another state."}, "notes": ["A learned potential took the relaxation's first steps, and DFT finished it. No distortion of lower symmetry was looked for, except any that an order of spins or orbitals brings, so the crystal may be unstable against one.", "The values with spin–orbit coupling rest on a further run, with no atom moved. All the others leave it out. In our tests on four compounds of Pb, formation energies lay 0.12 eV per atom below measured enthalpies on average without the coupling, and 0.03 below with it.", "The hull is built from a list of measured and predicted phases of these elements, in the same method. Most of those were relaxed by a learned potential and then loosely by DFT, which in a few left the potential's cell as it was.", "Without spin–orbit coupling, which lowers free atoms of Tl, Pb, Bi and Po, the cohesive energy is too high.", "Our list of phases has no other structure of this formula, so none was compared.", "The gap in r²SCAN+rVV10 is typically 20 to 30% too narrow, by our tests.", "With spin–orbit coupling a gap in r²SCAN+rVV10 is usually too narrow, so it needn't be nearer the real one than the gap without."], "values": {"formation_energy_eV_per_atom": -1.104, "energy_above_hull_meV_per_atom": 0, "cohesive_energy_eV_per_atom": 3.41, "band_gap_eV": 2.54, "gap_is_direct": false, "least_direct_gap_eV": 2.73, "density_g_per_cm3": 7.59, "volume_Å3_per_atom": 25.4, "magnetic_order": "none", "formation_energy_with_spin_orbit_eV_per_atom": -1.022, "band_gap_with_spin_orbit_eV": 2.29, "least_direct_gap_with_spin_orbit_eV": 2.45, "dimensions_of_bonding": 2, "is_polar": false, "nearest_neighbours_Å": {"Cd–O": 2.17, "Pb–O": 2.29, "Cd–I": 3.07}, "neighbours": {"Pb": "3 O (1 at 2.29 and 2 at 2.40 Å) and 3 I (1 at 3.51 and 2 at 3.56 Å) [2 more I at 3.91 Å]", "Cd": "2 O at 2.17 Å (180° apart) and 4 I at 3.07 Å [CdO₂I₄ octahedron, angles 82 to 98°]", "O": "1 Cd at 2.17 Å and 3 Pb (1 at 2.29 and 2 at 2.40 Å)", "I": "2 Cd at 3.07 Å (82° apart) and 3 Pb (1 at 3.51 and 2 at 3.56 Å)"}, "shortest_distances_of_other_pairs_Å": {"Pb–Pb": 3.64, "Pb–Cd": 3.7}, "lowest_mixture_of_other_formulas": [{"formula": "Pb3O2I2", "space_group": "Pnma", "share_of_atoms": 0.667, "formation_energy_eV_per_atom": -1.105, "structure_is_from": "the Materials Project"}, {"formula": "CdO", "space_group": "Fm-3m", "share_of_atoms": 0.191, "formation_energy_eV_per_atom": -1.313, "structure_is_from": "the Materials Project"}, {"formula": "CdI2", "space_group": "P6_3mc", "share_of_atoms": 0.143, "formation_energy_eV_per_atom": -0.71, "structure_is_from": "the Materials Project"}], "energy_above_that_mixture_meV_per_atom": -15}, "structure": {"cell": {"a": 12.535, "b": 4.02, "c": 8.35, "beta": 122.32}, "sites": [["Pb", "4i", 0.1941, 0, 0.7881], ["Cd", "2a", 0, 0, 0], ["O", "4i", 0.1915, 0, 0.0605], ["I", "4i", 0.4289, 0, 0.6808]], "relaxed_in": "r²SCAN+rVV10", "before_relaxation": {"source": "a calculated one, made by putting other elements into a structure from the Materials Project or the Crystallography Open Database and relaxing it with the learned potential PET-OMat", "space_group": "C2/m", "cell": {"a": 12.644, "b": 4.112, "c": 8.569, "beta": 121.11}, "sites": [["Pb", "4i", 0.1974, 0, 0.7946], ["Cd", "2a", 0, 0, 0], ["O", "4i", 0.1916, 0, 0.0605], ["I", "4i", 0.4323, 0, 0.6867]]}}, "notes_on_the_results": {"notes": ["Through its 3 O and 3 I, Pb shares a face with 1 Cd, edges with 4 Pb and 2 Cd, and corners with 4 Pb (Pb–I–Pb 137°) and 2 Cd. Through its 2 O and 4 I, Cd shares faces with 2 Pb, edges with 4 Pb and 2 Cd, and corners with 4 Pb.", "The strongest bonds, judged by their lengths, form layers, and the shortest contact between those is Pb–I at 3.91 Å.", "The formation energy is relative to fcc Pb, hcp Cd, O₂ molecules and solid I₂.", "The relaxed crystal is itself among the listed phases, one from OQMD.", "No moments survive from a start with parallel spins.", "The band gap is indirect, from the zone-boundary point k = (1, 0, 0) to a point near k = (1.02, 0, −0.41). The least direct gap lies at a point near k = (1.07, 0, −0.27). Here k is in the reciprocal axes of the conventional cell."]}, "run_times": {"relaxation_and_ground_state": ["r²SCAN+rVV10 single point, 2 runs (7 atoms): 6 s (45 k-points) and 12 s (60 k-points, spin-polarised) on 4 vCPUs (Intel Xeon 6975P-C).", "r²SCAN+rVV10 relaxation (7 atoms, 60 k-points, 7 steps): 8 s on 16 vCPUs (Intel Xeon).", "r²SCAN+rVV10 relaxation (7 atoms, 216 k-points, 3 steps): 17 s on 4 vCPUs (AMD EPYC 9R45).", "r²SCAN+rVV10 single point with band energies, 3 runs (7 atoms, 60 k-points): from 8 s (bands at 32 k-points) to 18 s (bands at 107 k-points) on 4 vCPUs (Intel Xeon), summing to 38 s.", "r²SCAN+rVV10+SOC single point with band energies (7 atoms, 45 k-points, bands at 13 k-points): 15 s on 4 vCPUs (Intel Xeon 6975P-C).", "r²SCAN+rVV10+SOC single point with band energies (7 atoms, 45 k-points, with a search for the band edges over many further k-points): 3 s on one H100 GPU.", "Together these used 8.0 vCPU-minutes and 3 s of an H100."]}}